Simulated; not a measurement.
{"formula": "Cr2RhIr", "space_group": "Cmmm", "property": "optical response and colour of a metal", "method": {"name": "r²SCAN", "program": "dft", "known_error": "In our tests on 21 metals, its reflectance near 633 nm missed the measured one by 4 percentage points in the median, but by 19 to 28 in copper, TiN and AuAl₂, and in an earlier test by 38 in VN."}, "notes": ["The spectrum is that of independent particles, without local fields or spin–orbit coupling. The free electrons' damping isn't calculated, but taken as 0.1 eV. The transitions between bands are smeared by 0.1 eV, and their lifetimes, which would smooth peaks and dips, are left out.", "A reflectance is a flat surface's at normal incidence, and the colour is that of its mirror reflection in daylight. They and ε are means over polarisations. The film is free-standing and has that mean ε, and the sunlight is AM1.5G. The sphere is far smaller than the wavelength, and a value for a range is a mean over photon energy. The dip is the lowest clear local minimum from 390 to 750 nm, and its place is only rough.", "These are the figures of the magnetic order that is given, and can change much with that order. The plasma energy and colour can be far off if the moments are false.", "The lowest plasmon is taken as the first energy at which ε₁ rises through zero with an ε₂ under 2, or under 5 if that zero is sharp. The strongest peak of energy loss can lie far higher. Over 8 eV ε₁ often grazes zero, so the plasmon can be many eV wide, and another zero could have counted. Its energy hasn't been tested against measurement.", "The remaining notes are on the crystal's structure and ground state.", "r²SCAN puts the magnetic metals Cr, Fe and Co too low in energy beside many of their compounds, so one that has been made can seem unstable, most of all where that element is among its competing phases.", "r²SCAN can give a metal moments that are too large, or that the real one lacks, and can choose the wrong order.", "r²SCAN's large moments on Cr made several metals' volumes over 5% too large in our tests."], "structure": {"cell": {"a": 5.439, "b": 7.368, "c": 2.718}, "sites": [["Cr", "4e", 0.25, 0.25, 0], ["Rh", "2c", 0.5, 0, 0.5], ["Ir", "2d", 0, 0, 0.5]], "relaxed_in": "r²SCAN", "starting_structure": "a calculated one from the Alexandria database"}, "values": {"unscreened_plasma_energy_of_free_electrons_eV": 5.21, "least_unscreened_plasma_energy_over_polarisations_eV": 5.02, "polarisation_of_plasmon_and_onset": "none, as they are those of the mean ε", "lowest_plasmon_eV": 11.2, "interband_onset_eV": null, "reflectance_percent": {"450 nm": 57, "550 nm": 59, "633 nm": 62, "650 nm": 64}, "permittivity_at_633_nm": {"ε1": -7.0, "ε2": 25}, "dip_in_reflectance": {"wavelength_nm": 440, "reflectance_percent": 56}, "interband_ε2": {"0.5 eV": 59, "0.75 eV": 70, "1 eV": 61, "1.25 eV": 46, "1.5 eV": 40, "2 eV": 24, "3 eV": 25, "5 eV": 7.2}, "plasmonic_quality_−ε1/ε2_at_633_nm": 0.29, "colour_CIELAB": {"L*": 82, "a*": 1, "b*": 3, "C*": 3}, "sunlight_absorbed_by_an_opaque_piece_percent": 33, "daylight_through_a_10_nm_film_percent": 17, "width_of_hyperbolic_range_eV": 0.0, "absorption_of_a_small_sphere_in_water_um2_per_um3": {"400 to 700 nm": 11, "700 to 1350 nm": 3.2}, "mean_interband_ε2_from_800_to_2500_nm": 56}, "ground_state": {"method": "r²SCAN", "program": "dft", "energy_above_hull_meV_per_atom": 9, "magnetic_order": "antiferromagnetic"}, "notes_on_the_results": {"notes": ["The free electrons' plasma energy is 5.21 eV (5.2 along a, 5.4 along b and 5.0 along c). The mean ε₁ first rises through zero at 2.84 eV, but with an ε₂ of 23 that is too damped to count as a plasmon. The lowest zero that is sharp, or has little loss, is the plasmon at 11.20 eV.", "The mean ε₂ of the transitions between bands is already over 1 at 0.3 eV, the lowest energy that is looked at, so no onset is given. A clear window, in which it stays under 1 just above the plasmon, is looked for only where the plasmon lies under 5 eV.", "At 633 nm, by axis, ε is −12 + 28i along a, 1.5 + 20i along b and −11 + 26i along c. Depending on the polarisation, it reflects 68% along a, 53% along b and 66% along c, a contrast of 15 points.", "The absorption of a small sphere of it in water has no strong, clear peak between 0.5 and 5 eV, but rises to 65 μm² per μm³ by 5 eV. The sphere's plasmon needs ε₁ near −3.5 and a small ε₂.", "From 1.93 eV to 3.05 eV, ε₁ is negative for one polarisation and positive for another, and that is the widest of several such stretches. But to count as hyperbolic it has to be larger in size than ε₂ in both, and no such range is 0.05 eV wide. Within that stretch it comes nearest at 2.04 eV, where ε is −10 + 26i along a, 4.3 + 23i along b and −8.7 + 25i along c."]}, "run_times": {"this_property": ["r²SCAN single point with independent-particle optics (8 atoms, 10×10×10 k-mesh, 139 bands, k·p interpolation between the k-points, spin-polarised): 82 s on 16 vCPUs (AMD EPYC)."]}}